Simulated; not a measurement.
{"material": "MoSe₂ on BiTeCl", "family": "stacked monolayers of unlike semiconductors", "design": {"first": "BiTeCl", "second": "MoSe2"}, "what": "The band offsets of one monolayer on another. The barrier for an electron is the second sheet's conduction edge less the first's, and for a hole the first's valence edge less the second's. Where a sheet's two faces are of different elements, the one named last faces the other sheet. A polar sheet's free structure may be given either way up. No sheet's stability was tested. Structures are Cartesian, in Å.", "method": "The programs are VASP 6.6.1 (our patched build r9) and our DFT code, both without spin polarisation. Each free sheet is relaxed in r²SCAN+rVV10 in VASP, within its structure type, after a rough relaxation in PBEsol. Its band edges against the vacuum are from HSE06 in VASP, plus a shift by spin–orbit coupling. Its r²SCAN edges, which are given for comparison, are also VASP's, without the coupling. For BiTeCl, the spin–orbit shift is the difference between HSE06's bands with and without the coupling, in our DFT code. That sheet's bands are then interpolated onto a finer k-mesh, with the help of r²SCAN's bands with the coupling, also from our DFT code. The rise in the vacuum level across BiTeCl is from HSE06 in VASP, plus what the coupling adds to it in our DFT code's HSE06. For MoSe₂, the spin–orbit shift is from r²SCAN in VASP. A slightly strained common cell gives the spacing, the binding and the dipole that joining makes, which is added to the offsets. The stack is relaxed in r²SCAN+rVV10 in VASP, with no dipole correction. Its binding and dipole are from single points in r²SCAN+rVV10 in our DFT code, with a dipole correction and without spin–orbit coupling. The common cell stands for a twisted or incommensurate stack, on which the spacing and binding depend. The sheets' mixing of states and screening of each other are left out, as are excitons, and an alloy is one ordered cell. The check against measurements used only VASP, with spin–orbit shifts from r²SCAN, so the steps in our DFT code are untested against measurement.", "check_against_measurements": {"summary": "No barrier for electrons was scored against a measurement in this family. Five between dichalcogenides of Mo, W or Pt were missed by 0.07 eV on average (Baranowski 2017, Li 2021, Catanzaro 2023, Zhao 2024, Zhang 2025). The one that was found for another sheet, from MoS₂ into BN, is converted from two measurements for holes that disagree (Xing 2020, Huberich 2026), and the calculation is 1.3 eV under their mean. The barrier for holes failed its check, mostly through doubtful measurements that it missed by up to 2.8 eV, as from WSe₂ into SnS₂ (Zribi 2019). It was 0.4 to 0.5 eV too small into BN from three dichalcogenides (Ulstrup 2019, Sushko 2020, Magorrian 2022), and 0.4 too large from MoSe₂ into PbI₂ (Xiao 2020). From WS₂ into GaS it is 0.97 eV, against 0.58 for stoichiometric GaS and 0.92 for a sulphur-poor film (Lu 2021). The least change below is a guess from those misses. No binding energy was checked.", "properties": {"barrier for electrons": {"bar": "unchecked", "least_change_taken_as_resolved": "0.6 eV"}}, "failed": {"barrier for holes": "an error in a change of 1.12 eV, against a bar of 0.35 and 1.07 for predicting no change, mostly through three doubtful measurements among nine"}}, "caution": "Some of these results are doubtful; see the notes after them.", "first": {"name": "BiTeCl", "formula": "BiTeCl", "structure_type": "octahedra, like CdI₂", "edges_against_the_facing_vacuum_eV": {"r2SCAN": {"valence": -7.133, "conduction": -4.96}, "HSE06": {"valence": -7.416, "conduction": -4.944}, "HSE06_with_spin_orbit_shift": {"valence": -7.183, "conduction": -5.846}}, "edges_in_this_cell's_zone": ["Γ", "Γ"], "gap_eV": 1.337, "least_direct_gap_eV": 1.337, "vacuum_rise_from_far_to_facing_side_eV": 1.3, "before_relaxing": {"symbols": ["Cl", "Bi", "Te"], "cell": [[3.7752, 0.0, 0.0], [-1.8876, 3.269419, 0.0], [0.0, 0.0, 17.550974]], "positions": [[0.0, 2.179613, 7.0], [0.0, 0.0, 8.489593], [1.8876, 1.089806, 10.550974]]}, "relaxed": {"symbols": ["Cl", "Bi", "Te"], "cell": [[4.247868, 0.0, 0.0], [-2.123934, 3.678762, 0.0], [0.0, 0.0, 17.38931]], "positions": [[-0.0, 2.452508, 7.0], [-0.0, 0.0, 8.623537], [2.123934, 1.226254, 10.38931]]}}, "second": {"name": "MoSe2", "formula": "MoSe2", "structure_type": "trigonal prisms, like MoS₂", "edges_against_the_facing_vacuum_eV": {"r2SCAN": {"valence": -5.551, "conduction": -3.987}, "HSE06": {"valence": -5.744, "conduction": -3.84}, "HSE06_with_spin_orbit_shift": {"valence": -5.643, "conduction": -3.849}}, "edges_in_this_cell's_zone": ["K", "K"], "gap_eV": 1.795, "least_direct_gap_eV": 1.795, "vacuum_rise_from_far_to_facing_side_eV": 0.0, "before_relaxing": {"symbols": ["Se", "Mo", "Se"], "cell": [[3.3536, 0.0, 0.0], [-1.6768, 2.904303, 0.0], [0.0, 0.0, 17.349461]], "positions": [[-0.0, 1.936202, 7.0], [0.0, 0.0, 8.674731], [-0.0, 1.936202, 10.349461]]}, "relaxed": {"symbols": ["Se", "Mo", "Se"], "cell": [[3.307754, 0.0, 0.0], [-1.653877, 2.864599, 0.0], [0.0, 0.0, 17.318361]], "positions": [[-0.0, 1.909733, 7.0], [-0.0, 0.0, 8.65918], [-0.0, 1.909733, 10.318361]]}}, "alignment": "type III, with the conduction edge of BiTeCl 0.18 eV below the valence edge of MoSe₂", "barriers_from_first_into_second_eV": {"electron": 1.974, "hole": -1.516}, "stack": {"principal_strains": [[0.0152, 0.0152], [-0.0145, -0.0145]], "spacing_A": 3.371, "rigid_binding_meV_per_A2": 12.08, "rise_of_second_sheet_by_the_dipole_eV": -0.023, "before_relaxing": {"symbols": ["Cl", "Bi", "Te", "Cl", "Bi", "Te", "Cl", "Bi", "Te", "Cl", "Bi", "Te", "Se", "Mo", "Se", "Se", "Mo", "Se", "Se", "Mo", "Se", "Se", "Mo", "Se", "Se", "Mo", "Se", "Se", "Mo", "Se", "Se", "Mo", "Se"], "cell": [[8.624563, 0.0, 0.0], [-4.312282, 7.469091, 0.0], [0.0, 0.0, 23.983671]], "positions": [[0.0, 2.489697, 10.38931], [0.0, 0.0, 8.765773], [2.156141, 1.244849, 7.0], [-2.156141, 6.224243, 10.38931], [-2.156141, 3.734546, 8.765773], [0.0, 4.979394, 7.0], [4.312282, 2.489697, 10.38931], [4.312282, 0.0, 8.765773], [6.468423, 1.244849, 7.0], [2.156141, 6.224243, 10.38931], [2.156141, 3.734546, 8.765773], [4.312282, 4.979394, 7.0], [4.622282, 2.659697, 16.983671], [5.238322, 4.438052, 15.324491], [4.622282, 2.659697, 13.66531], [0.92604, 6.927749, 16.983671], [5.854362, 1.237013, 15.324491], [0.92604, 6.927749, 13.66531], [1.54208, 3.72671, 16.983671], [2.158121, 5.505065, 15.324491], [1.54208, 3.72671, 13.66531], [2.158121, 0.525671, 16.983671], [2.774161, 2.304026, 15.324491], [2.158121, 0.525671, 13.66531], [-1.538121, 4.793723, 16.983671], [-0.92208, 6.572078, 15.324491], [-1.538121, 4.793723, 13.66531], [7.702483, 1.592684, 16.983671], [-0.30604, 3.371039, 15.324491], [7.702483, 1.592684, 13.66531], [4.006241, 5.860736, 16.983671], [0.31, 0.17, 15.324491], [4.006241, 5.860736, 13.66531]]}, "relaxed": {"symbols": ["Cl", "Bi", "Te", "Cl", "Bi", "Te", "Cl", "Bi", "Te", "Cl", "Bi", "Te", "Se", "Mo", "Se", "Se", "Mo", "Se", "Se", "Mo", "Se", "Se", "Mo", "Se", "Se", "Mo", "Se", "Se", "Mo", "Se", "Se", "Mo", "Se"], "cell": [[8.624563, 0.0, 0.0], [-4.312282, 7.469091, 0.0], [0.0, 0.0, 24.046876]], "positions": [[0.007239, 2.497899, 10.322606], [0.000728, -0.00196, 8.738732], [2.155747, 1.244439, 7.000789], [-2.160148, 6.226393, 10.326782], [-2.154234, 3.736806, 8.735538], [-0.001007, 4.979011, 7.0], [4.303681, 2.484277, 10.299558], [4.311604, -0.000202, 8.736923], [6.46824, 1.244237, 7.001316], [2.161983, 6.219482, 10.324486], [2.154056, 3.734375, 8.738768], [4.313891, 4.980827, 7.000832], [4.622495, 2.661513, 17.046876], [5.240481, 4.441299, 15.370056], [4.626637, 2.662028, 13.708394], [0.924059, 6.924056, 17.041467], [5.854151, 1.234657, 15.373659], [0.920797, 6.932006, 13.688671], [1.541, 3.729535, 17.04019], [2.158034, 5.505795, 15.360344], [1.544786, 3.728026, 13.681048], [2.15723, 0.525008, 17.040632], [2.772314, 2.30552, 15.367927], [2.158645, 0.53061, 13.684171], [-1.535311, 4.791875, 17.040652], [-0.924195, 6.571833, 15.362997], [-1.537021, 4.787782, 13.687517], [7.704786, 1.592628, 17.042534], [-0.304194, 3.36908, 15.362466], [7.695615, 1.587262, 13.692041], [4.004586, 5.862705, 17.040732], [0.31043, 0.169152, 15.36322], [4.009404, 5.858716, 13.684112]]}}, "notes_on_the_results": {"warnings": ["Whatever its alignment is said to be, the junction has next to no gap, by HSE06's or r²SCAN's edges or at the k-points of the strained stack. Electrons can then cross between the sheets, which the stack's coarse k-mesh counts badly, so the dipole, the barriers and the type of alignment are unreliable."]}, "run_times": ["HSE06 bands of a free sheet in our DFT code, on 12×12 k-points (3 atoms): 20 s on 16 vCPUs (Intel Xeon).", "HSE06 bands of a free sheet with spin–orbit coupling in our DFT code, on 12×12 k-points (3 atoms): 348 s on 16 vCPUs (Intel Xeon).", "r²SCAN bands of a free sheet with spin–orbit coupling in our DFT code, on 24×24 k-points (3 atoms): 67 s on 16 vCPUs (AMD EPYC).", "single point in r²SCAN+rVV10, in our DFT code, 3 runs (12 to 33 atoms): 10 to 74 s each on 8 vCPUs (AMD EPYC, Intel Xeon)."]}